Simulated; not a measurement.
{"formula": "Re2SCl12", "space_group": "P2_1/m", "property": "Bader charges", "method": {"name": "r²SCAN+rVV10, with Bader's analysis of the density", "program": "our DFT code", "known_error": "In our tests on over 100 crystals, our DFT code's and VASP's mean charges of an element differed by 0.01 e in the median, and by about 0.3 e at most, in perchlorates, where our DFT code's match a calculation with all the electrons."}, "notes": ["Sites are numbered by element in the order of the structure's list, and are given only where an element's atoms differ by 0.05 e or more.", "A Bader charge is not an oxidation state: in a salt it's usually smaller, and in an alloy it also counts how the atoms share the space.", "Our own script averages the atoms' charges, and gives any maximum of the density on a bond between two like atoms of a non-metal or metalloid to those atoms.", "The values leave out spin–orbit coupling.", "The remaining notes are on the crystal's structure and ground state.", "Without a U, the gap in r²SCAN+rVV10 of a compound with moments on an open d shell can be several times too narrow.", "With spin–orbit coupling a gap in r²SCAN+rVV10 is usually too narrow, so it needn't be nearer the real one than the gap without.", "The magnetic orders were compared without spin–orbit coupling, which is strong on Re, and can change which is lowest.", "r²SCAN+rVV10 can choose the wrong magnetic order, or give one to a crystal that really has none."], "values": {"mean_charges_e": {"Re": 1.73, "S": 0.98, "Cl": -0.37}, "charges_of_unlike_sites_e": {"Cl1": -0.48, "Cl2": -0.45, "Cl3": -0.45, "Cl4": -0.08, "Cl5": -0.47, "Cl6": -0.45, "Cl7": -0.11, "Cl8": -0.46}, "mean_basin_volumes_Å3": {"Re": 12.8, "S": 13.2, "Cl": 27.8}}, "structure": {"cell": {"a": 8.249, "b": 10.529, "c": 8.582, "beta": 92.67}, "sites": [["Re", "2e", 0.1343, 0.25, 0.3856], ["Re", "2e", 0.3621, 0.25, 0.6214], ["S", "2e", 0.6773, 0.25, 0.9362], ["Cl", "2e", 0.306, 0.25, 0.8854], ["Cl", "2e", 0.427, 0.25, 0.3521], ["Cl", "2e", 0.8626, 0.25, 0.4255], ["Cl", "2e", 0.9075, 0.25, 0.8718], ["Cl", "4f", 0.1104, 0.0937, 0.2007], ["Cl", "4f", 0.1638, 0.0845, 0.5841], ["Cl", "4f", 0.3262, 0.6002, 0.9172], ["Cl", "4f", 0.4438, 0.5935, 0.3319]], "relaxed_in": "r²SCAN+rVV10", "starting_structure": "a calculated one from the Materials Project"}, "ground_state": {"method": "r²SCAN+rVV10", "program": "our DFT code", "energy_above_hull_meV_per_atom": 7, "magnetic_order": "antiferromagnetic"}, "run_times": {"this_property": ["Our DFT code, r²SCAN+rVV10 single point with Bader charges (30 atoms, 60 k-points, spin-polarised): 2.8 min on 16 vCPUs (Intel Xeon)."]}}